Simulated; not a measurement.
{"formula": "Rb2ZnBr4", "space_group": "Pnma", "property": "relaxed structure and formation energy", "method": {"name": "r²SCAN+rVV10", "program": "dft"}, "notes": ["The hull is built from a list of measured and predicted phases of these elements, in the same method. Most of those were relaxed by a learned potential and then loosely by DFT, which in a few left the potential's cell as it was.", "A label such as Rb1 counts that element's sites, in the structure's order.", "The formation energy is relative to bcc Rb, hcp Zn and solid Br₂.", "The gap of a halide in r²SCAN+rVV10 is typically 25 to 35% too narrow, by our tests."], "caution": "Some of these results are doubtful; see the notes after them.", "structure": {"cell": {"a": 9.661, "b": 7.488, "c": 13.178}, "sites": [["Rb", "4c", 0.0207, 0.25, 0.1707], ["Rb", "4c", 0.3778, 0.25, 0.9163], ["Zn", "4c", 0.2741, 0.25, 0.5763], ["Br", "4c", 0.0205, 0.25, 0.9082], ["Br", "4c", 0.1849, 0.25, 0.4055], ["Br", "8d", 0.1746, 0.5079, 0.6548]], "relaxed_in": "r²SCAN+rVV10", "before_relaxation": {"source": "a calculated one from the Materials Project", "space_group": "Pnma", "cell": {"a": 9.747, "b": 7.617, "c": 13.449}, "sites": [["Rb", "4c", 0.0183, 0.25, 0.1728], ["Rb", "4c", 0.3783, 0.25, 0.9213], ["Zn", "4c", 0.2748, 0.25, 0.577], ["Br", "4c", 0.0197, 0.25, 0.9118], ["Br", "4c", 0.185, 0.25, 0.4088], ["Br", "8d", 0.1773, 0.5064, 0.6537]]}}, "values": {"formation_energy_eV_per_atom": -1.622, "energy_above_hull_meV_per_atom": 0, "cohesive_energy_eV_per_atom": 2.95, "band_gap_eV": 4.3, "gap_is_direct": true, "least_direct_gap_eV": 4.3, "density_g_per_cm3": 3.87, "volume_Å3_per_atom": 34.05, "magnetic_order": "none", "dimensions_of_bonding": 3, "is_polar": false, "nearest_neighbours_Å": {"Zn–Br": 2.39, "Rb–Br": 3.4}, "neighbours": {"Rb1": "9 Br (7 at 3.40 to 3.48 and 2 at 3.91 Å)", "Rb2": "8 Br at 3.45 to 3.80 Å [3 more Br at 4.41 to 4.49 Å]", "Zn": "4 Br (3 at 2.39 and 1 at 2.41 Å) [ZnBr₄ tetrahedron, angles 105 to 116°]", "Br1": "1 Zn at 2.39 Å and 4 Rb (1 at 3.45, 1 at 3.46 and 2 at 3.91 Å)", "Br2": "1 Zn at 2.41 Å and 5 Rb at 3.40 to 3.80 Å", "Br3": "1 Zn at 2.39 Å and 4 Rb at 3.46 to 3.66 Å"}, "shortest_distances_of_other_pairs_Å": {"Rb–Zn": 3.83}, "lowest_mixture_of_other_formulas": [{"formula": "Rb3ZnBr5", "space_group": "Pnma", "share_of_atoms": 0.857, "formation_energy_eV_per_atom": -1.713, "structure_is_from": "the Materials Project"}, {"formula": "ZnBr2", "space_group": "I4_1/acd", "share_of_atoms": 0.143, "formation_energy_eV_per_atom": -1.011, "structure_is_from": "the Materials Project"}], "energy_above_that_mixture_meV_per_atom": -9}, "measured": ["Measured on Rb2ZnBr4 (Pna21): volume 35.64 Å³/atom (diffraction)."], "notes_on_the_results": {"notes": ["A learned potential took the relaxation's first steps, and DFT finished it. Its relaxation looked for no distortion of lower symmetry, except any that an order of spins or orbitals brings. A separate calculation of its harmonic phonons, in the same method, gave an imaginary mode. That may mean that the crystal would distort at 0 K. These values are for the structure as given.", "Another structure of this formula, one built by analogy with a form of K₂ZnBr₄, in space group P2_1/m, lies 5 meV per atom below the crystal, which counts as a tie, and has nearly the same volume.", "The relaxed crystal is itself among the listed phases, one from the Materials Project, and the Materials Project or the COD lists a sample in its space group.", "No moments survive from a start with parallel spins.", "The band gap is direct, at Γ."], "on_the_method": {"known_error": "On compounds with a large volume per atom in our tests, it missed measured formation enthalpies by 0.06 eV per atom and volumes by 1.7% on average. Its competing phases and elements may have used any of our builds. Put on one zero, their energies agreed within 0.13 meV per atom in nine of ten, but about one magnetic run in fifty ended in another state."}}, "run_times": {"relaxation_and_ground_state": ["r²SCAN+rVV10 single point, 2 runs (28 atoms): 18 s (12 k-points, spin-polarised) and 27 s (54 k-points) on 16 vCPUs (Intel Xeon).", "r²SCAN+rVV10 relaxation (28 atoms, 12 k-points, 6 steps): 21 s on 16 vCPUs (Intel Xeon).", "r²SCAN+rVV10 single point with band energies, 2 runs (28 atoms, 12 k-points): 14 s (bands at 4 k-points) and 28 s (bands at 47 k-points) on 16 vCPUs (Intel Xeon).", "Together these used 29 vCPU-minutes."]}}